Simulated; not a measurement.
{"formula": "RbFeZrS3", "space_group": "Cmcm", "property": "relaxed structure and formation energy", "method": {"name": "r²SCAN", "program": "dft", "known_error": "On magnetic metals in our tests, it missed measured formation enthalpies by 0.08 eV per atom and volumes by 2% on average. Its competing phases and elements may have used any of our builds. Put on one zero, their energies agreed within 0.13 meV per atom in nine of ten, but about one magnetic run in fifty ended in another state."}, "notes": ["A learned potential took the relaxation's first steps, and DFT finished it. No distortion of lower symmetry was looked for, except any that an order of spins or orbitals brings, so the crystal may be unstable against one.", "The hull is built from a list of measured and predicted phases of these elements, in the same method. Most of those were relaxed by a learned potential and then loosely by DFT, which in a few left the potential's cell as it was.", "In our tests the cohesive energies of 22 transition metals missed by 0.4 eV per atom on average, and a compound carries its elements' errors in proportion.", "A label such as S1 counts that element's sites, in the structure's order.", "Without a U, r²SCAN can turn an insulating sulfide or selenide with moments into a metal, as r²SCAN did GaV₄S₈ in our tests, though most such metals had no gap in HSE06 either.", "r²SCAN can give a metal moments that are too large, or that the real one lacks, and can choose the wrong order."], "caution": "Some of these results are doubtful; see the notes after them.", "values": {"formation_energy_eV_per_atom": -1.441, "energy_above_hull_meV_per_atom": 0, "cohesive_energy_eV_per_atom": 4.77, "band_gap_eV": 0.0, "states_at_fermi_level_per_eV_per_atom": 0.23, "unenhanced_sommerfeld_coefficient_mJ_per_K2_per_mol_of_atoms": 0.55, "density_g_per_cm3": 3.96, "volume_Å3_per_atom": 22.99, "magnetic_order": "ferromagnetic", "kind_of_order_is_decided_in_this_method": false, "net_moment_μB_per_formula_unit": 3.0, "dimensions_of_bonding": 3, "is_polar": false, "nearest_neighbours_Å": {"Fe–S": 2.29, "Zr–S": 2.61, "Rb–S": 3.29}, "neighbours": {"Rb": "8 S (2 at 3.29, 4 at 3.42 and 2 at 3.55 Å)", "Fe": "4 S (2 at 2.29 and 2 at 2.34 Å) and 4 Zr at 3.13 Å [FeS₄ tetrahedron]", "Zr": "6 S (4 at 2.61 and 2 at 2.62 Å) and 4 Fe at 3.13 Å [ZrS₆ octahedron]", "S1": "2 Fe at 2.34 Å (107° apart), 2 Zr at 2.62 Å and 2 Rb at 3.29 Å", "S2": "1 Fe at 2.29 Å, 2 Zr at 2.61 Å and 3 Rb (2 at 3.42 and 1 at 3.55 Å)"}, "shortest_distances_of_other_pairs_Å": {"Rb–Rb": 3.77, "Fe–Fe": 3.77, "Zr–Zr": 3.77, "Rb–Fe": 3.87}, "lowest_mixture_of_other_formulas": [{"formula": "RbZr2S4", "space_group": "P2/m", "share_of_atoms": 0.5, "formation_energy_eV_per_atom": -1.842, "structure_is_by_analogy": true}, {"formula": "RbFe2S3", "space_group": "Cmcm", "share_of_atoms": 0.286, "formation_energy_eV_per_atom": -0.931, "structure_is_from": "the Materials Project"}, {"formula": "Rb2ZrS3", "space_group": "C2/c", "share_of_atoms": 0.143, "formation_energy_eV_per_atom": -1.733, "structure_is_from": "Alexandria"}, {"formula": "Fe", "share_of_atoms": 0.071}], "energy_above_that_mixture_meV_per_atom": -6}, "structure": {"cell": {"a": 3.77, "b": 14.923, "c": 9.809}, "sites": [["Rb", "4c", 0, 0.2574, 0.25], ["Fe", "4c", 0, 0.5306, 0.25], ["Zr", "4a", 0, 0, 0], ["S", "4c", 0, 0.9379, 0.25], ["S", "8f", 0, 0.3847, 0.5554]], "relaxed_in": "r²SCAN", "before_relaxation": {"source": "a calculated one from the Alexandria database", "space_group": "Cmcm", "cell": {"a": 3.747, "b": 15.138, "c": 9.812}, "sites": [["Rb", "4c", 0, 0.2566, 0.25], ["Fe", "4c", 0, 0.5295, 0.25], ["Zr", "4a", 0, 0, 0], ["S", "4c", 0, 0.9375, 0.25], ["S", "8f", 0, 0.3854, 0.5583]]}}, "notes_on_the_results": {"notes": ["The states at the Fermi level are averaged over about 0.1 eV. Its bands overlap so little that this average may be what gives it most of them, so they and the Sommerfeld coefficient are only rough.", "Another state ties with parallel spins, which are shown by convention.", "Through its 4 S, Fe shares edges with 4 Zr, and corners with 2 Fe (Fe–S–Fe 107°). Through its 6 S, Zr shares edges with 4 Fe and 2 Zr, and corners with 2 Zr (Zr–S–Zr 139°). That count leaves out Rb.", "The formation energy is relative to bcc Rb, ferromagnetic bcc Fe, ω-Zr (lower in r²SCAN than its usual form) and orthorhombic S₈.", "Another structure of this formula, one from OQMD in space group P2_1/m, is level with the crystal, and its volume is about 3% larger.", "The magnetic order is undecided, since the lowest states are too close to rank with confidence.", "The gap depends on the order: in r²SCAN and on the same k-points, another state, with opposed spins and no net moment, has a gap of 0.27 eV.", "It has no gap, as the valence and conduction bands overlap, by at least 0.06 eV."]}, "run_times": {"relaxation_and_ground_state": ["The learned potential PET-OMat, first guess at the structure, which DFT may not use (12 atoms): 7 s on 4 vCPUs (AMD EPYC).", "r²SCAN single point, 2 runs (12 atoms): 9 s (48 k-points, spin-polarised) and 20 s (180 k-points, light settings) on 4 vCPUs.", "r²SCAN single point, 16 runs (spin-polarised): from 9 s (12 atoms, 180 k-points, light settings) to 2.1 min (48 atoms, 100 k-points) on 16 vCPUs, summing to 9.5 min.", "r²SCAN relaxation, 3 runs (spin-polarised): from 28 s (12 atoms, 144 k-points, 6 steps) to 76 s (48 atoms, 24 k-points, 6 steps) on 16 vCPUs (Intel Xeon), summing to 2.5 min.", "r²SCAN single point with band energies, 3 runs (12 atoms, 400 k-points, spin-polarised): from 14 s (bands at 24 k-points) to 33 s (bands at 34 k-points) on 16 vCPUs, summing to 79 s.", "Together these used 3.6 vCPU-hours."]}}